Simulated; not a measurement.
{"formula": "Zr3Ir2PdZn2Al", "space_group": "Amm2", "property": "relaxed structure and formation energy", "method": {"name": "r²SCAN", "program": "dft", "known_error": "On alloys and other crystals with few anions or none in our tests, it missed measured formation enthalpies by 0.05 eV per atom and volumes by 1.5% on average. Its competing phases and elements may have used any of our builds. Put on one zero, their energies agreed within 0.13 meV per atom in nine of ten, but about one magnetic run in fifty ended in another state."}, "notes": ["A learned potential took the relaxation's first steps, and DFT finished it. No distortion of lower symmetry was looked for, except any that an order of spins or orbitals brings, so the crystal may be unstable against one.", "The values with spin–orbit coupling rest on a further run, with no atom moved. All the others leave it out.", "The hull is built from a list of measured and predicted phases of these elements, in the same method. Most of those were relaxed by a learned potential and then loosely by DFT, which in a few left the potential's cell as it was.", "In our tests the cohesive energies of 22 transition metals missed by 0.4 eV per atom on average, and a compound carries its elements' errors in proportion.", "The states at the Fermi level are averaged over about 0.1 eV.", "A label such as Zr1 counts that element's sites, in the structure's order.", "Our list of phases has no other structure of this formula, so none was compared."], "structure": {"cell": {"a": 3.394, "b": 12.631, "c": 7.199}, "sites": [["Zr", "2a", 0, 0, 0], ["Zr", "4d", 0, 0.2058, 0.3983], ["Ir", "4e", 0.5, 0.1634, 0.1044], ["Pd", "2a", 0, 0, 0.5949], ["Zn", "4e", 0.5, 0.1343, 0.7309], ["Al", "2b", 0.5, 0, 0.3384]], "relaxed_in": "r²SCAN", "before_relaxation": {"source": "a calculated one from the Open Quantum Materials Database", "space_group": "Amm2", "cell": {"a": 3.47, "b": 12.605, "c": 7.187}, "sites": [["Zr", "2a", 0, 0, 0], ["Zr", "4d", 0, 0.2069, 0.3947], ["Ir", "4e", 0.5, 0.1636, 0.1024], ["Pd", "2a", 0, 0, 0.5901], ["Zn", "4e", 0.5, 0.1332, 0.7277], ["Al", "2b", 0.5, 0, 0.338]]}}, "values": {"formation_energy_eV_per_atom": -0.808, "energy_above_hull_meV_per_atom": 9, "cohesive_energy_eV_per_atom": 5.47, "band_gap_eV": 0.0, "states_at_fermi_level_per_eV_per_atom": 0.67, "unenhanced_sommerfeld_coefficient_mJ_per_K2_per_mol_of_atoms": 1.57, "density_g_per_cm3": 9.92, "volume_Å3_per_atom": 17.15, "magnetic_order": "none", "formation_energy_with_spin_orbit_eV_per_atom": -0.807, "band_gap_with_spin_orbit_eV": 0.0, "states_at_fermi_level_with_spin_orbit_per_eV_per_atom": 0.65, "dimensions_of_bonding": 3, "is_polar": true, "nearest_neighbours_Å": {"Pd–Al": 2.51, "Pd–Zn": 2.59, "Ir–Al": 2.66, "Zr–Ir": 2.76}, "neighbours": {"Zr1": "4 Ir at 2.78 Å, 1 Pd at 2.92 Å, 2 Al at 2.97 Å, 4 Zn at 3.08 Å and 2 Zr at 3.39 Å", "Zr2": "4 Ir (2 at 2.76 and 2 at 2.79 Å), 4 Zn (2 at 2.90 and 2 at 3.07 Å), 1 Pd at 2.96 Å, 2 Al at 3.13 Å and 2 Zr at 3.39 Å", "Ir": "1 Al at 2.66 Å, 2 Zn at 2.71 Å and 6 Zr (2 at 2.76, 2 at 2.78 and 2 at 2.79 Å)", "Pd": "2 Al at 2.51 Å, 4 Zn at 2.59 Å and 3 Zr (1 at 2.92 and 2 at 2.96 Å)", "Zn": "2 Pd at 2.59 Å, 2 Ir at 2.71 Å and 6 Zr (2 at 2.90, 2 at 3.07 and 2 at 3.08 Å)", "Al": "2 Pd at 2.51 Å, 2 Ir at 2.66 Å and 6 Zr (2 at 2.97 and 4 at 3.13 Å)"}, "shortest_distances_of_other_pairs_Å": {"Zn–Al": 3.3, "Zn–Zn": 3.39, "Ir–Ir": 3.39, "Pd–Pd": 3.39, "Al–Al": 3.39}, "lowest_mixture_of_other_formulas": [{"formula": "ZrIrZn", "space_group": "Cmcm", "share_of_atoms": 0.429, "formation_energy_eV_per_atom": -0.81, "structure_is_from": "Alexandria"}, {"formula": "Zr6Ir5Al7", "space_group": "P6_3/mcm", "share_of_atoms": 0.286, "formation_energy_eV_per_atom": -1.01, "structure_is_by_analogy": true}, {"formula": "ZrPdZn", "space_group": "P-62m", "share_of_atoms": 0.191, "formation_energy_eV_per_atom": -0.6, "structure_is_from": "our own calculations"}, {"formula": "Zr2Pd3Zn", "space_group": "P4mm", "share_of_atoms": 0.095, "formation_energy_eV_per_atom": -0.705, "structure_is_from": "OQMD"}], "energy_above_that_mixture_meV_per_atom": 9}, "notes_on_the_results": {"notes": ["The formation energy is relative to ω-Zr (lower in r²SCAN than its usual form), fcc Ir, fcc Pd (ferromagnetic in r²SCAN, unlike the real metal; the moments lower that metal by about 10 meV per Pd atom), hcp Zn and fcc Al.", "No lower state came from starting with parallel or opposed spins."]}, "run_times": {"relaxation_and_ground_state": ["The learned potential PET-MAD, first guess at the structure, which DFT may not use (9 atoms): 13 s on 4 vCPUs (AMD EPYC).", "r²SCAN single point, 11 runs (9 atoms): from 13 s (240 k-points, light settings) to 35 s (600 k-points) on 4 vCPUs (AMD EPYC), summing to 4.0 min.", "r²SCAN single point, 4 runs (18 atoms, spin-polarised, light settings): from 17 s (128 k-points) to 19 s (112 k-points) on 16 vCPUs (AMD EPYC), summing to 72 s.", "r²SCAN relaxation (9 atoms, 240 k-points, 7 steps): 18 s on 16 vCPUs (AMD EPYC).", "r²SCAN single point with band energies (9 atoms, 288 k-points, bands at 228 k-points): 12 s on 16 vCPUs (AMD EPYC).", "r²SCAN single point with density of states (9 atoms, 144 k-points, 1,152-point k-mesh for the density of states): 12 s on 16 vCPUs (AMD EPYC).", "r²SCAN+SOC single point with density of states (9 atoms, 144 k-points, 1,152-point k-mesh for the density of states): 34 s on 16 vCPUs (AMD EPYC).", "Together these used 56 vCPU-minutes."]}}